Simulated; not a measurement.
{"film": "amorphous In–Ga oxide (In:Ga = 1:5)", "defect": "two H in an oxygen vacancy", "method": "Plane-wave PAW DFT in VASP 6.6.1, with the potentials In_d, Ga_d_GW, Zn, O and H, at 450 eV, in a periodic amorphous cell of about 72 metal atoms, made self-consistent at the one k-point (¼, ¼, ¼). Each run begins with a rough one in PBEsol, which in a charged cell gives a BRMIX warning, as it starts from neutral atoms. Every run is a single point at a structure that r²SCAN relaxed in our DFT code, in a cell that a learned potential had quenched. A defect's structure is a minimum from a search about one site. It needn't be the lowest there, nor its charge the stable one. The cell has one defect for about 100 O, and a uniform background cancels any charge. Its O are matched to the perfect film's by the least movement, which also names any vacant site, and a distance from the defect is from the nearest of that site and its H. r²SCAN and LAK are meta-GGAs, and HSE06 is a screened hybrid. A quadrupole coupling, as NMR sees it, is C_Q = eQV_zz/h, where V_zz is the largest principal value in size of the electric field gradient at the nucleus, with the atoms at rest and no spin. η is that tensor's asymmetry, from 0 to 1, and near 1 the sign of C_Q means little. Q is 2.85783 for ²H, −25.58 for ¹⁷O, 772 for ¹¹⁵In, 107 for ⁷¹Ga and 122 for ⁶⁷Zn, in mb (Pyykkö, Mol. Phys. 116, 1328, 2018), the last good to 8%. The cores are frozen, so their polarisation is left out. The atoms described are any H, any hydroxyl's O, the nearest metal to any H on metal and, where electrons are trapped, the nearby metal or pair of metals whose spheres gain most s electrons in r²SCAN. Beside an H, those must also match the metals that hold the electrons in our DFT code. If that leaves no O or no metal, the most changed one is added, which is that within 4 Å whose 1s level the defect moves most, up or down. In, Ga and Zn count as bonded to O within 2.65, 2.35 and 2.5 Å, and to H within 2.45, 2.2 and 2.25, and H to O within 1.3.", "film's_making": "The film is modelled by 8 cubic, periodic and stoichiometric cells of 180 atoms, with no surface and no hydrogen of their own. A learned potential cooled each from a melt, at 10 K/ps from 1,900 to 700 K, at no pressure. r²SCAN relaxed the cells to zero pressure, though a cube keeps a shear stress of about 1 GPa, and aged them: it put a vacancy (neutral, and +2) or a proton at each O, or a hydride beside each metal atom, relaxed, undid that and relaxed again, and kept any form that was over 0.04 eV lower with no O–O or metal–metal bond. A wider search can still find lower ones. A sputtered or ALD film isn't made so, and its structure may differ.", "known_errors": "Against PySCF's r²SCAN with all electrons in 11 small molecules, the gradients at In, Ga and Zn were on average 10 to 12% too small with the usual potentials, and 2 to 4% with semicore ones, which free the next s and p shells. With either they were about 4% too small at O, and 3% too large at H. In four cells of amorphous InGaZnO₄, semicore potentials raised In's by 10%, Ga's by 9% and Zn's by 4%. No value here is corrected for that. In five defects' cells with the usual potentials, a cutoff of 600 eV or four k-points moved an element's in r²SCAN by under 1% on average. No larger cell was tried, and no second code has repeated a film.", "lab_check": "Against seven measured couplings of Zn, Ga and O in crystalline oxides and hydroxides, r²SCAN's median miss was 20%, which misses our bar of 15%, LAK's 20% and HSE06's 18%. r²SCAN's were 20 to 26% too small at three Ga, 43% at the one Zn, and up to 17% too large at three O. With semicore potentials, which we tried afterwards, its median miss was 18%. We found none at In or H, or in a film.", "series": "Quadrupole couplings: pairs of H in oxygen vacancies in amorphous In–Ga oxide (In:Ga = 1:5)", "cell": {"name": "cell 2, site 98", "atoms_with_no_defect": "In12 Ga60 O108", "side_Å": 12.98, "film's_density_g/cm³": 5.5}, "charge": "0", "hydrogen_is": "two H on metals", "metals_about_the_vacant_site_in_the_perfect_film": "Ga3", "atoms_within_4_Å_of_the_defect_or_described_below,_by_their_numbers_in_this_cell,_xyz_in_Å": "the vacant site: 1.34 1.02 0.20; H 179: 0.00 0.00 0.00; H 180: 1.37 1.57 0.01; Ga 62: 2.20 2.82 0.34; Ga 66: 0.67 -0.02 -1.43; Ga 38: -0.32 0.25 1.95; O 178: -1.30 1.53 0.86; O 79: 1.58 -1.64 -0.63; O 120: -2.19 -1.13 -0.25; O 161: 0.05 1.67 -2.15; O 82: 0.09 -1.57 1.98; O 77: 3.90 1.79 0.64; O 95: 0.57 4.10 0.09; Ga 17: -2.76 0.70 -0.11; O 156: -0.34 -1.20 -2.63; O 133: 2.26 3.43 2.12; In 2: 0.22 -2.92 0.37; O 81: 1.06 0.77 3.13; O 119: 2.84 2.31 -2.45; Ga 41: -0.83 3.29 1.01; O 72: 2.10 -0.25 -2.69; Ga 39: -1.83 -1.95 -1.85; O 104: 3.49 4.06 -0.36; Ga 44: 1.25 2.49 -3.30; O 127: -2.68 0.83 -2.06; Ga 67: 3.38 -1.75 -0.82; Ga 21: 3.87 0.74 -2.61; O 118: -1.48 0.58 3.45; Ga 54: -1.61 2.18 -2.68; Ga 36: 4.87 0.98 1.93", "nuclei": [{"nucleus": "²H of atom 179", "is": "an H on metal", "neighbours_(and_how_many_O_each_metal_has)": "Ga at 1.58 Å (4 O), Ga at 1.99 Å (4 O); nearest O at 2.18 and 2.37 Å; H at 2.09 Å", "C_Q_MHz": {"r²SCAN": 0.092, "LAK": 0.095, "HSE06": 0.095}, "η": {"r²SCAN": 0.01, "LAK": 0.01, "HSE06": 0.02}}, {"nucleus": "²H of atom 180", "is": "an H on metal", "neighbours_(and_how_many_O_each_metal_has)": "Ga at 1.53 Å (4 O); nearest O at 2.53 and 2.62 Å; H at 2.09 Å", "C_Q_MHz": {"r²SCAN": 0.088, "LAK": 0.092, "HSE06": 0.088}, "η": {"r²SCAN": 0.08, "LAK": 0.08, "HSE06": 0.09}}, {"nucleus": "¹⁷O of atom 118", "is": "the most changed O within 4 Å", "neighbours_(and_how_many_O_each_metal_has)": "Ga at 1.86 Å (5 O), Ga at 1.93 Å (4 O), In at 2.07 Å (6 O)", "from_the_defect_Å": 3.8, "in_the_perfect_film": "Ga at 1.85 Å (5 O), In at 2.04 Å (6 O), In at 2.24 Å (6 O)", "moved_from_there_Å": 0.75, "in_the_perfect_film_in_r²SCAN": {"C_Q_MHz": 4.75, "η": 0.43}, "C_Q_MHz": {"r²SCAN": 4.75, "LAK": 4.4, "HSE06": 4.99}, "η": {"r²SCAN": 0.33, "LAK": 0.32, "HSE06": 0.34}}, {"nucleus": "⁷¹Ga of atom 66", "is": "the nearest metal to an H on metal", "neighbours": "O at 1.93, 1.94, 1.97 and 2.03 Å; H at 1.58 Å; nearest metal Ga at 2.73 Å", "from_the_defect_Å": 1.58, "in_the_perfect_film": "O at 1.88, 1.90, 1.92, 1.96 and 2.02 Å; nearest metal Ga at 2.77 Å", "moved_from_there_Å": 0.24, "in_the_perfect_film_in_r²SCAN": {"C_Q_MHz": 22.3, "η": 0.31}, "C_Q_MHz": {"r²SCAN": -28.9, "LAK": -29.3, "HSE06": -29.7}, "η": {"r²SCAN": 0.96, "LAK": 0.96, "HSE06": 0.95}}, {"nucleus": "⁷¹Ga of atom 62", "is": "the nearest metal to an H on metal", "neighbours": "O at 1.89, 1.92, 2.01 and 2.08 Å; H at 1.53 Å; nearest metal Ga at 2.77 Å", "from_the_defect_Å": 1.53, "in_the_perfect_film": "O at 1.91, 1.91, 1.95, 1.96 and 2.02 Å; nearest metal Ga at 2.78 Å", "moved_from_there_Å": 0.1, "in_the_perfect_film_in_r²SCAN": {"C_Q_MHz": 14.9, "η": 0.35}, "C_Q_MHz": {"r²SCAN": -34.2, "LAK": -34.3, "HSE06": -35.1}, "η": {"r²SCAN": 0.22, "LAK": 0.2, "HSE06": 0.21}}], "other_atoms_within_4_Å": {"columns": "the atom (and its neighbours), its distance from the defect in Å, C_Q in MHz in the perfect film in r²SCAN, the same here in r²SCAN, LAK and HSE06, and η here in r²SCAN", "rows": ["Ga 38 (4 O and 1 H, was 4 O) 1.99 18.4 15.2 15.3 15.8 0.85", "O 178 (Ga3) 2.18 7.40 7.64 7.31 7.82 0.19", "O 79 (InGa2) 2.37 5.74 -4.88 -4.67 -5.04 0.91", "O 120 (InGa2) 2.48 3.01 3.99 3.70 4.21 0.50", "O 161 (Ga3) 2.53 5.65 5.37 4.98 5.55 0.38", "O 82 (InGa2) 2.53 5.45 6.03 5.58 6.27 0.58", "O 77 (Ga3) 2.62 -3.83 3.80 3.58 3.94 0.95", "O 95 (Ga3) 2.65 6.21 5.60 5.25 5.77 0.82", "Ga 17 (5 O) 2.85 15.7 17.7 17.7 18.2 0.99", "O 156 (Ga3) 2.91 5.28 4.76 4.47 4.89 0.66", "O 133 (InGa2) 2.95 4.98 4.75 4.43 4.94 0.27", "In 2 (5 O) 2.95 237 252 250 261 0.52", "O 81 (InGa2) 2.95 4.31 4.27 3.97 4.42 0.95", "O 119 (Ga3) 2.95 3.70 4.60 4.30 4.77 0.75", "Ga 41 (4 O) 2.96 11.8 14.2 14.4 14.9 0.85", "O 72 (Ga3) 3.25 3.68 4.01 3.88 4.12 0.39", "Ga 39 (4 O) 3.25 13.7 13.9 13.7 14.2 0.19", "O 104 (Ga3) 3.28 4.26 4.36 4.14 4.47 0.44", "Ga 44 (4 O) 3.43 9.1 6.9 6.9 -7.1 0.94", "O 127 (InGa2) 3.48 6.13 6.10 5.77 6.27 0.10", "Ga 67 (4 O) 3.59 20.9 22.7 22.7 23.4 0.83", "Ga 21 (5 O) 3.71 -17.6 -22.0 -22.2 -22.9 0.37", "Ga 54 (4 O) 3.81 21.5 20.5 20.4 21.1 0.06", "Ga 36 (4 O) 3.93 -13.0 -13.9 -13.8 -14.4 0.73"]}, "run_times": ["r²SCAN ground state, with core levels and field gradients, in VASP, 2 runs (180 to 181 atoms): 622 to 657 s each on 16 vCPUs (AMD EPYC, Intel Xeon).", "LAK ground state, with core levels and field gradients, in VASP (181 atoms): 1,643 s on 16 vCPUs (AMD EPYC).", "HSE06 ground state, with core levels and field gradients, in VASP (181 atoms): 2,728 s on 16 vCPUs (AMD EPYC)."]}